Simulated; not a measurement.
{"formula": "NiRh2Pt", "space_group": "I-4m2", "property": "magnetic moments under pressure", "method": {"name": "r²SCAN, from cells of slightly less and more volume with the shape and atoms relaxed, at 0 K", "program": "dft", "known_error": "In our tests of r²SCAN on three strongly magnetic metals, the net moment's fall with pressure was within 12% of the measured one in two of them, but three times too small in YFe₂, and in 29 crystals whose d ln m/d ln V was 1 or more, another meta-GGA found no magnetic order in half, and typically differed by a factor of two in the rest."}, "notes": ["The values leave out spin–orbit coupling.", "The remaining notes are on the crystal's structure and ground state.", "r²SCAN can give a metal moments that are too large, or that the real one lacks, and can choose the wrong order."], "structure": {"cell": {"a": 3.779, "c": 7.54}, "sites": [["Ni", "2a", 0, 0, 0], ["Rh", "2b", 0, 0, 0.5], ["Rh", "2c", 0, 0.5, 0.25], ["Pt", "2d", 0, 0.5, 0.75]], "relaxed_in": "r²SCAN", "starting_structure": "a calculated one from the Alexandria database"}, "values": {"log_moment_slope_with_log_volume": 3.13, "hydrostatic_bulk_modulus_GPa": 252}, "ground_state": {"method": "r²SCAN", "program": "dft", "energy_above_hull_meV_per_atom": 28, "magnetic_order": "ferromagnetic"}, "notes_on_the_results": {"notes": ["With 2% less and more volume (steps of 0.02 in ln V), and the shape and atoms relaxed, in the same magnetic order, the pressure changes by +5.30 and −4.77 GPa, which is a bulk modulus of 252 GPa. Each 1% of volume changes a by 0.32% and c by 0.36%.", "The integral of the spin density's size, which is 0.48 μB per atom, changes by −6.10% when squeezed and by +6.40% when stretched, so d ln m/d ln V is 3.13. The net moment changes by −0.102 and +0.107 μB per formula unit."]}, "run_times": {"this_property": ["r²SCAN relaxation in a fixed cell, 5 runs (4 atoms, 3,888 k-points, spin-polarised, 1 step): 16 to 22 s each on 16 vCPUs, summing to 90 s."]}}